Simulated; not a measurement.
{"material": "Y₃Au₂ on GaAs(001)", "family": "metallic compounds on III–V and II–VI semiconductors", "design": {"semiconductor": "GaAs", "face": "(001)", "contact": "Y3Au2"}, "name": "Y₃Au₂ on GaAs(001)", "semiconductor": "GaAs", "semiconductor_face": "(001)", "contact": "Y3Au2", "contact_structure": "relaxed from COD 2018283", "contact_space_group": "P4/mbm", "spin": "none, so any magnetic order is left out", "terminating_element": null, "segregated_element": null, "method": "Periodic cells of alternating semiconductor and contact, each with two interfaces and its own orientation of the contact, which takes the strain. The learned potential PET-MAD chose each cell's endings and arrangement. Our DFT code then relaxed all but the semiconductor's middle in r²SCAN (PAW, 480 eV). A barrier joins r²SCAN's Fermi level to the bulk's HSE06 band edges through the electrostatic potential in that middle, with spin–orbit coupling in the valence edge. It and the interface energy are means of the cell's two interfaces. The interface energy is against the bulk semiconductor and the strained contact, whose strain energy is the learned potential's, at the chemical potentials given, which are in the middle of any range that is left free, and against the pure element for any added atoms. That with no reservoir has each cell at the potentials that favour it least, of those that the two crystals allow. A relaxation has settled once its forces are under 0.12 eV/Å and the next step promises under 0.03 eV, or once they are under 0.35 eV/Å and two steps have gained under 0.03 eV.", "check_against_measurements": {"summary": "This method failed its comparison with measurements on such contacts. Against 47 published barriers of cleanly laid contacts on III–V crystals, nearly all pure metals and two on an antimony-covered face, it was 0.30 eV off (root mean square), and 0.19 eV too low on average. The difference between two contacts on one crystal was 0.22 eV off, which is worse than the 0.17 eV of predicting none, though the difference between two semiconductors under one metal did beat that. These compounds, the ordered alloys and interface energies are unchecked. So these values are this method's, and aren't known to be a real contact's.", "properties": {}}, "notes": ["arsenic's chemical potential is against its layers as r²SCAN relaxed them, which lie much further apart than in grey arsenic", "every interface is clean and at 0 K; the search lets the outer 3 to 4 Å of each crystal mix, which for a reactive metal can take up most or all of the contact, as that may be only 11 Å thick", "the search is short and can miss the lowest arrangement, and the barriers have no image lowering or band bending", "the k-mesh is shifted to leave out the zone's centre, so states at a band's very edge aren't sampled; a negative barrier means that the Fermi level lies in the band, and its size is rough", "VASP supplied the band edges' small steps from the k-mesh to the true extrema, and the spin–orbit shift"], "caution": "Some of these results are doubtful; see the notes after them.", "electron_barrier_eV": 0.27, "hole_barrier_eV": 0.95, "hse06_band_gap_eV": 1.23, "interface_energy_J_per_m2": -1.33, "interface_energy_with_no_reservoir_J_per_m2": -0.53, "values_are": "means over the cells", "cells_without_a_result": 0, "barrier_standard_error_eV": 0.18, "barrier_standard_error_is": "from the difference between a cell's two interfaces", "chemical_potentials_against_the_elements_eV": {"Ga": -0.45, "As": -0.45, "Y": -0.65, "Au": -0.98}, "cells": [{"contact_face": "(001)", "contact_strains_percent": [-1.3, -1.3], "area_angstrom2": 64.3, "formula": "As39Au12Ga32Y23", "electron_barrier_eV": 0.24, "hole_barrier_eV": 0.98, "interface_energy_J_per_m2": -1.36, "rough_electron_barriers_at_the_semiconductors_upper_and_lower_faces_from_the_field_in_its_middle_eV": [-0.11, 0.6], "k_mesh": [4, 4, 1], "largest_force_eV_per_angstrom": 0.068, "relaxation_settled": true, "thickest_mixed_layer_angstrom": 3.8, "contact_atoms": 35, "contact_atoms_over_3.6_angstrom_from_the_semiconductors": 11, "structure_from_the_learned_potential": {"lattice_angstrom": [[8.019, 0.0, 0.0], [0.0, 8.019, 0.0], [1.615, 3.145, 39.265]], "species": ["Au", "Au", "Au", "Au", "Y", "Y", "As", "As", "Y", "Y", "As", "As", "As", "As", "Y", "Y", "Ga", "Ga", "Ga", "Ga", "As", "As", "As", "As", "Ga", "Ga", "Ga", "Ga", "As", "As", "As", "As", "Ga", "Ga", "Ga", "Ga", "As", "As", "As", "As", "Ga", "Ga", "Ga", "Ga", "As", "As", "As", "As", "Ga", "Ga", "Ga", "Ga", "As", "As", "As", "As", "Ga", "Ga", "Ga", "Ga", "As", "As", "As", "As", "Ga", "Ga", "Ga", "Ga", "As", "As", "As", "As", "Ga", "Ga", "Ga", "Ga", "Y", "Y", "As", "As", "As", "Y", "As", "Y", "Y", "Au", "Au", "As", "Y", "Y", "Au", "Au", "Y", "Y", "Y", "Y", "Au", "Au", "Au", "Au", "Y", "Y", "Y", "Y", "Y", "Y"], "cartesian_positions_angstrom": [[6.776, 2.87, -15.769], [1.07, 6.901, -16.137], [3.254, 4.931, -15.553], [4.668, 0.886, -15.619], [1.825, 1.823, -15.329], [6.149, 5.826, -15.285], [7.386, 0.36, -14.795], [0.639, 4.413, -14.816], [3.947, 3.999, -12.851], [4.028, 8.01, -12.882], [5.954, 2.037, -12.171], [5.957, 5.963, -12.265], [2.016, 1.951, -12.271], [2.019, 6.054, -12.157], [8.04, 4.015, -12.105], [7.952, 8.027, -12.065], [5.289, 2.018, -9.795], [5.229, 5.985, -9.779], [2.776, 1.982, -9.789], [2.719, 6.028, -9.795], [6.006, -0.01, -8.567], [5.996, 4.007, -8.522], [2.019, 3.999, -8.558], [2.027, 0.001, -8.522], [8.026, 4.007, -7.122], [8.013, -0.003, -7.124], [4.002, 4.007, -7.058], [4.021, -0.002, -7.06], [4.008, 6.013, -5.655], [4.013, 2.001, -5.654], [8.021, 6.012, -5.694], [8.019, 2.002, -5.695], [6.015, 2.005, -4.253], [6.015, 6.015, -4.253], [2.005, 2.005, -4.253], [2.005, 6.015, -4.253], [6.015, 4.01, -2.835], [6.015, 0.0, -2.835], [2.005, 4.01, -2.835], [2.005, 0.0, -2.835], [0.0, 0.0, -1.418], [0.0, 4.01, -1.418], [4.01, 0.0, -1.418], [4.01, 4.01, -1.418], [0.0, 2.005, 0.0], [0.0, 6.015, 0.0], [4.01, 2.005, 0.0], [4.01, 6.015, 0.0], [2.005, 6.015, 1.418], [2.005, 2.005, 1.418], [6.015, 6.015, 1.418], [6.015, 2.005, 1.418], [2.005, 0.0, 2.835], [2.005, 4.01, 2.835], [6.015, 0.0, 2.835], [6.015, 4.01, 2.835], [4.01, 4.01, 4.253], [4.01, 0.0, 4.253], [8.019, 4.01, 4.253], [8.019, 0.0, 4.253], [4.016, 6.044, 5.705], [4.009, 1.977, 5.689], [8.015, 6.041, 5.697], [8.017, 1.981, 5.685], [6.02, 6.072, 7.108], [2.001, 6.072, 7.086], [6.015, 2.001, 7.08], [2.001, 2.008, 7.077], [6.01, 4.027, 8.469], [2.021, 4.039, 8.462], [6.031, 8.047, 8.725], [1.976, 8.038, 8.7], [0.007, 3.491, 9.721], [4.018, 3.462, 9.76], [8.019, 1.002, 9.965], [3.996, 0.968, 9.897], [5.969, 6.766, 11.52], [2.032, 6.766, 11.44], [-0.025, 4.74, 11.859], [3.994, 4.702, 11.949], [4.006, 8.59, 12.398], [1.976, 2.671, 12.43], [7.996, 8.561, 12.477], [5.989, 2.743, 12.669], [0.166, 5.608, 14.568], [4.355, 1.787, 15.059], [2.427, 7.535, 14.64], [1.868, 3.013, 15.208], [3.884, 4.973, 14.943], [7.754, 1.125, 15.456], [5.636, 7.283, 14.808], [6.424, 3.713, 15.733], [4.893, 2.348, 17.823], [2.345, 7.578, 17.584], [6.17, 6.283, 17.583], [0.844, 3.663, 17.779], [2.515, 2.04, 19.654], [4.649, 7.935, 19.545], [0.628, 6.078, 19.474], [6.486, 4.021, 19.651], [7.663, 8.9, 19.495], [3.58, 5.0, 19.708], [5.114, 2.263, 21.617], [2.272, 7.583, 21.53], [6.173, 6.437, 21.656], [0.781, 3.715, 21.548]]}, "structure_relaxed_in_r2scan": {"lattice_angstrom": [[8.019, 0.0, 0.0], [0.0, 8.019, 0.0], [1.619, 3.102, 39.281]], "species": ["Au", "Au", "Au", "Au", "Y", "Y", "As", "As", "Y", "Y", "As", "As", "As", "As", "Y", "Y", "Ga", "Ga", "Ga", "Ga", "As", "As", "As", "As", "Ga", "Ga", "Ga", "Ga", "As", "As", "As", "As", "Ga", "Ga", "Ga", "Ga", "As", "As", "As", "As", "Ga", "Ga", "Ga", "Ga", "As", "As", "As", "As", "Ga", "Ga", "Ga", "Ga", "As", "As", "As", "As", "Ga", "Ga", "Ga", "Ga", "As", "As", "As", "As", "Ga", "Ga", "Ga", "Ga", "As", "As", "As", "As", "Ga", "Ga", "Ga", "Ga", "Y", "Y", "As", "As", "As", "Y", "As", "Y", "Y", "Au", "Au", "As", "Y", "Y", "Au", "Au", "Y", "Y", "Y", "Y", "Au", "Au", "Au", "Au", "Y", "Y", "Y", "Y", "Y", "Y"], "cartesian_positions_angstrom": [[6.716, 2.858, -15.72], [1.107, 6.907, -16.144], [3.283, 4.941, -15.605], [4.649, 0.904, -15.64], [1.855, 1.813, -15.36], [6.127, 5.848, -15.288], [7.396, 0.358, -14.792], [0.627, 4.401, -14.848], [3.973, 3.959, -12.911], [4.041, 8.004, -12.902], [5.969, 2.018, -12.135], [5.965, 5.948, -12.24], [2.028, 1.944, -12.247], [2.048, 6.027, -12.154], [8.06, 4.003, -12.13], [7.969, 8.005, -12.077], [5.283, 2.028, -9.793], [5.224, 5.995, -9.792], [2.78, 1.994, -9.796], [2.725, 6.036, -9.805], [6.004, -0.004, -8.557], [5.995, 4.018, -8.517], [2.012, 4.011, -8.552], [2.017, 0.008, -8.525], [8.024, 4.012, -7.126], [8.012, 0.001, -7.126], [3.998, 4.01, -7.063], [4.016, -0.001, -7.067], [4.005, 6.015, -5.648], [4.013, 2.003, -5.649], [8.02, 6.016, -5.685], [8.018, 2.006, -5.686], [6.015, 2.005, -4.253], [6.015, 6.015, -4.253], [2.005, 2.005, -4.253], [2.005, 6.015, -4.253], [6.015, 4.01, -2.835], [6.015, 0.0, -2.835], [2.005, 4.01, -2.835], [2.005, 0.0, -2.835], [0.0, 0.0, -1.418], [0.0, 4.01, -1.418], [4.01, 0.0, -1.418], [4.01, 4.01, -1.418], [0.0, 2.005, 0.0], [0.0, 6.015, 0.0], [4.01, 2.005, 0.0], [4.01, 6.015, 0.0], [2.005, 6.015, 1.418], [2.005, 2.005, 1.418], [6.015, 6.015, 1.418], [6.015, 2.005, 1.418], [2.005, 0.0, 2.835], [2.005, 4.01, 2.835], [6.015, 0.0, 2.835], [6.015, 4.01, 2.835], [4.01, 4.01, 4.253], [4.01, 0.0, 4.253], [8.019, 4.01, 4.253], [8.019, 0.0, 4.253], [4.005, 6.044, 5.682], [4.004, 1.984, 5.677], [8.005, 6.04, 5.681], [8.016, 1.988, 5.677], [6.004, 6.092, 7.114], [1.99, 6.091, 7.092], [6.008, 2.004, 7.089], [1.999, 2.003, 7.094], [5.992, 4.046, 8.462], [2.013, 4.056, 8.452], [6.009, 8.063, 8.707], [1.972, 8.042, 8.69], [-0.006, 3.498, 9.72], [4.003, 3.474, 9.785], [8.004, 1.022, 9.976], [3.977, 0.989, 9.915], [5.999, 6.745, 11.512], [2.021, 6.743, 11.438], [-0.005, 4.687, 11.871], [4.008, 4.692, 11.963], [4.022, 8.535, 12.398], [2.009, 2.621, 12.452], [8.002, 8.534, 12.454], [6.002, 2.732, 12.735], [0.172, 5.645, 14.566], [4.295, 1.785, 15.029], [2.48, 7.507, 14.643], [1.849, 3.014, 15.19], [3.883, 4.958, 14.971], [7.797, 1.116, 15.453], [5.619, 7.307, 14.947], [6.441, 3.716, 15.739], [4.875, 2.315, 17.777], [2.384, 7.538, 17.563], [6.168, 6.252, 17.609], [0.881, 3.693, 17.767], [2.508, 2.035, 19.606], [4.667, 7.89, 19.557], [0.643, 6.09, 19.473], [6.481, 3.962, 19.654], [7.682, 8.926, 19.478], [3.6, 4.988, 19.73], [5.119, 2.229, 21.586], [2.272, 7.574, 21.519], [6.242, 6.43, 21.62], [0.784, 3.72, 21.563]]}}, {"contact_face": "(100)", "contact_strains_percent": [4.8, -1.3], "area_angstrom2": 64.3, "formula": "As36Au14Ga32Y28", "electron_barrier_eV": 0.3, "hole_barrier_eV": 0.93, "interface_energy_J_per_m2": -1.29, "rough_electron_barriers_at_the_semiconductors_upper_and_lower_faces_from_the_field_in_its_middle_eV": [0.22, 0.38], "k_mesh": [4, 4, 1], "largest_force_eV_per_angstrom": 0.08, "relaxation_settled": true, "thickest_mixed_layer_angstrom": 2.4, "contact_atoms": 42, "contact_atoms_over_3.6_angstrom_from_the_semiconductors": 24, "structure_from_the_learned_potential": {"lattice_angstrom": [[8.019, 0.0, 0.0], [0.0, 8.019, 0.0], [0.009, -3.091, 41.053]], "species": ["Au", "Au", "Y", "Y", "Au", "Au", "Y", "Y", "As", "As", "Y", "Y", "Y", "Y", "As", "As", "Ga", "Ga", "Ga", "Ga", "As", "As", "As", "As", "Ga", "Ga", "Ga", "Ga", "As", "As", "As", "As", "Ga", "Ga", "Ga", "Ga", "As", "As", "As", "As", "Ga", "Ga", "Ga", "Ga", "As", "As", "As", "As", "Ga", "Ga", "Ga", "Ga", "As", "As", "As", "As", "Ga", "Ga", "Ga", "Ga", "As", "As", "As", "As", "Ga", "Ga", "Ga", "Ga", "As", "As", "As", "As", "Ga", "Ga", "Ga", "Ga", "Y", "Y", "As", "As", "Y", "Y", "As", "As", "Y", "Y", "Au", "Au", "Y", "Y", "Au", "Au", "Y", "Y", "Y", "Y", "Au", "Au", "Y", "Y", "Au", "Au", "Y", "Y", "Y", "Y", "Au", "Au", "Y", "Y"], "cartesian_positions_angstrom": [[6.014, 0.857, -16.121], [2.002, 0.858, -16.123], [8.018, 6.643, -15.968], [4.008, 6.638, -15.922], [2.021, 4.72, -14.723], [5.988, 4.72, -14.722], [4.005, 2.497, -14.622], [8.015, 2.511, -14.623], [8.015, 5.638, -13.165], [4.007, 5.696, -12.983], [1.999, 7.743, -12.702], [6.007, 7.744, -12.702], [6.015, 4.039, -11.734], [1.999, 4.042, -11.734], [8.018, 1.757, -11.654], [4.007, 1.764, -11.647], [6.753, 6.256, -10.057], [1.262, 6.255, -10.057], [1.998, 1.766, -9.843], [6.028, 1.766, -9.842], [1.997, 4.027, -8.704], [6.021, 4.029, -8.703], [6.039, 7.906, -8.376], [1.983, 7.904, -8.376], [4.008, 3.998, -7.22], [-0.0, 4.006, -7.21], [4.009, -0.02, -7.012], [8.02, 0.061, -6.964], [4.01, 5.954, -5.691], [4.011, 2.034, -5.7], [8.02, 5.987, -5.698], [8.02, 2.081, -5.656], [6.015, 2.005, -4.253], [6.015, 6.015, -4.253], [2.005, 2.005, -4.253], [2.005, 6.015, -4.253], [6.015, 4.01, -2.835], [6.015, 0.0, -2.835], [2.005, 4.01, -2.835], [2.005, 0.0, -2.835], [0.0, 0.0, -1.418], [0.0, 4.01, -1.418], [4.01, 0.0, -1.418], [4.01, 4.01, -1.418], [0.0, 2.005, 0.0], [0.0, 6.015, 0.0], [4.01, 2.005, 0.0], [4.01, 6.015, 0.0], [2.005, 6.015, 1.418], [2.005, 2.005, 1.418], [6.015, 6.015, 1.418], [6.015, 2.005, 1.418], [2.005, 0.0, 2.835], [2.005, 4.01, 2.835], [6.015, 0.0, 2.835], [6.015, 4.01, 2.835], [4.01, 4.01, 4.253], [4.01, 0.0, 4.253], [8.019, 4.01, 4.253], [8.019, 0.0, 4.253], [4.011, 6.006, 5.715], [4.007, 2.011, 5.652], [8.02, 6.006, 5.715], [8.017, 2.011, 5.652], [6.011, 2.057, 7.036], [2.001, 2.057, 7.036], [2.006, 6.022, 7.135], [6.016, 6.022, 7.135], [6.012, 0.097, 8.515], [2.003, 0.097, 8.515], [2.008, 3.952, 8.617], [6.018, 3.952, 8.617], [4.014, 3.137, 9.911], [0.004, 3.137, 9.911], [4.004, 0.499, 10.058], [-0.005, 0.499, 10.058], [6.005, 6.294, 10.852], [1.996, 6.294, 10.852], [8.008, 4.524, 11.97], [3.999, 4.524, 11.971], [4.004, 1.768, 12.888], [-0.006, 1.767, 12.887], [6.009, 7.758, 13.265], [2.0, 7.758, 13.265], [4.006, 5.967, 14.367], [-0.004, 5.967, 14.366], [6.012, 3.497, 14.802], [2.002, 3.497, 14.802], [6.01, 0.719, 15.9], [1.997, 0.719, 15.9], [2.006, 5.768, 16.792], [6.016, 5.768, 16.792], [4.01, 3.466, 17.083], [0.0, 3.468, 17.083], [4.009, 7.329, 18.479], [-0.001, 7.328, 18.487], [2.003, 1.764, 18.702], [6.022, 1.764, 18.702], [2.006, 4.689, 19.788], [6.013, 4.689, 19.787], [2.013, 7.614, 20.778], [6.014, 7.615, 20.778], [4.014, 2.007, 20.975], [0.004, 2.009, 20.988], [4.013, 5.976, 22.462], [0.003, 5.983, 22.452], [2.023, 3.625, 22.69], [6.005, 3.625, 22.69], [2.019, 0.661, 23.622], [6.009, 0.66, 23.623]]}, "structure_relaxed_in_r2scan": {"lattice_angstrom": [[8.019, 0.0, 0.0], [0.0, 8.019, 0.0], [0.005, -2.982, 41.113]], "species": ["Au", "Au", "Y", "Y", "Au", "Au", "Y", "Y", "As", "As", "Y", "Y", "Y", "Y", "As", "As", "Ga", "Ga", "Ga", "Ga", "As", "As", "As", "As", "Ga", "Ga", "Ga", "Ga", "As", "As", "As", "As", "Ga", "Ga", "Ga", "Ga", "As", "As", "As", "As", "Ga", "Ga", "Ga", "Ga", "As", "As", "As", "As", "Ga", "Ga", "Ga", "Ga", "As", "As", "As", "As", "Ga", "Ga", "Ga", "Ga", "As", "As", "As", "As", "Ga", "Ga", "Ga", "Ga", "As", "As", "As", "As", "Ga", "Ga", "Ga", "Ga", "Y", "Y", "As", "As", "Y", "Y", "As", "As", "Y", "Y", "Au", "Au", "Y", "Y", "Au", "Au", "Y", "Y", "Y", "Y", "Au", "Au", "Y", "Y", "Au", "Au", "Y", "Y", "Y", "Y", "Au", "Au", "Y", "Y"], "cartesian_positions_angstrom": [[6.003, 0.821, -16.071], [2.01, 0.821, -16.072], [8.016, 6.642, -15.947], [4.006, 6.627, -15.91], [2.024, 4.676, -14.795], [5.99, 4.676, -14.795], [4.007, 2.478, -14.598], [8.016, 2.477, -14.632], [8.016, 5.641, -13.161], [4.006, 5.689, -12.99], [2.002, 7.738, -12.735], [6.009, 7.738, -12.735], [6.026, 4.081, -11.757], [1.987, 4.081, -11.758], [8.017, 1.78, -11.668], [4.007, 1.797, -11.651], [6.71, 6.276, -10.027], [1.305, 6.274, -10.025], [1.986, 1.776, -9.856], [6.029, 1.777, -9.855], [1.993, 4.055, -8.696], [6.025, 4.056, -8.695], [6.045, 7.935, -8.347], [1.973, 7.934, -8.348], [4.009, 4.002, -7.234], [-0.001, 4.004, -7.216], [4.009, -0.02, -7.001], [8.019, 0.073, -6.935], [4.01, 5.955, -5.678], [4.01, 2.041, -5.692], [8.019, 5.985, -5.687], [8.019, 2.097, -5.631], [6.015, 2.005, -4.253], [6.015, 6.015, -4.253], [2.005, 2.005, -4.253], [2.005, 6.015, -4.253], [6.015, 4.01, -2.835], [6.015, 0.0, -2.835], [2.005, 4.01, -2.835], [2.005, 0.0, -2.835], [0.0, 0.0, -1.418], [0.0, 4.01, -1.418], [4.01, 0.0, -1.418], [4.01, 4.01, -1.418], [0.0, 2.005, 0.0], [0.0, 6.015, 0.0], [4.01, 2.005, 0.0], [4.01, 6.015, 0.0], [2.005, 6.015, 1.418], [2.005, 2.005, 1.418], [6.015, 6.015, 1.418], [6.015, 2.005, 1.418], [2.005, 0.0, 2.835], [2.005, 4.01, 2.835], [6.015, 0.0, 2.835], [6.015, 4.01, 2.835], [4.01, 4.01, 4.253], [4.01, 0.0, 4.253], [8.019, 4.01, 4.253], [8.019, 0.0, 4.253], [4.009, 6.011, 5.696], [4.008, 2.01, 5.641], [8.019, 6.011, 5.696], [8.018, 2.01, 5.641], [6.013, 2.044, 7.033], [2.003, 2.044, 7.033], [2.004, 6.032, 7.13], [6.014, 6.032, 7.13], [6.012, 0.081, 8.506], [2.003, 0.081, 8.506], [2.003, 3.971, 8.563], [6.013, 3.971, 8.563], [4.007, 3.168, 9.87], [-0.002, 3.168, 9.87], [4.007, 0.524, 10.048], [-0.003, 0.523, 10.048], [6.01, 6.257, 10.899], [2.001, 6.257, 10.899], [8.015, 4.496, 11.948], [4.006, 4.496, 11.949], [4.007, 1.768, 12.902], [-0.002, 1.768, 12.901], [6.012, 7.742, 13.283], [2.002, 7.742, 13.284], [4.007, 5.915, 14.367], [-0.003, 5.915, 14.366], [6.012, 3.457, 14.833], [2.003, 3.457, 14.833], [6.014, 0.7, 15.919], [2.0, 0.7, 15.919], [2.003, 5.734, 16.866], [6.014, 5.734, 16.866], [4.009, 3.481, 17.081], [-0.001, 3.484, 17.079], [4.009, 7.306, 18.512], [-0.001, 7.307, 18.518], [1.998, 1.746, 18.718], [6.024, 1.746, 18.718], [2.005, 4.691, 19.83], [6.016, 4.691, 19.83], [2.006, 7.6, 20.83], [6.016, 7.6, 20.83], [4.012, 2.016, 20.953], [0.002, 2.021, 20.981], [4.012, 5.993, 22.531], [0.002, 6.004, 22.537], [2.021, 3.631, 22.714], [6.002, 3.631, 22.714], [2.027, 0.714, 23.617], [5.998, 0.714, 23.617]]}}], "notes_on_the_results": {"notes": ["in cells 1 and 2 the two interfaces together are rich in the semiconductor's anions, as the search could choose among a face's endings and add atoms; a real contact with fewer to draw on could have another barrier", "at electron barriers under 0.23 eV the Fermi level is inside r²SCAN's own conduction band, whose electrons may hold the barrier up", "in all of its cells the two crystals have mixed, so the interface isn't abrupt: the barrier there is that of the mixed layer found, and not of the contact's own crystal and face, and the interface energy includes the heat of that reaction, as far as this thin cell and short search let it go", "the search could add or remove atoms at the chemical potentials given, as if from a reservoir, and the interface energy includes what that gained; had the two crystals been their only source, with pure elements left over, the same cells would give −0.53 J/m², or less if those elements reacted in turn", "the calculated gap is 0.2 to 0.4 eV narrower than the measured one"]}, "run_times": ["structure search with the learned potential PET-MAD, 2 runs (106 to 110 atoms): 523 to 534 s each on 16 vCPUs (AMD EPYC).", "r²SCAN relaxation in our DFT code, 2 runs (106 to 110 atoms): 182 to 244 s each on 16 vCPUs (Intel Xeon).", "r²SCAN single point in our DFT code (106 atoms): 1,299 s on 16 vCPUs (Intel Xeon).", "r²SCAN single point in our DFT code (110 atoms): 290 s on 16 vCPUs (Intel Xeon)."]}